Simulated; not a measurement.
{"material": "amorphous SiO₂/largely crystalline HfO₂ with an oxide layer of 75% Y and 25% Ta", "family": "dipole layers between amorphous silica and largely crystalline hafnia", "design": {"dopant": "Y", "codopant": "Ta", "share": 25}, "added_cations_1e14_per_cm2": {"Ta": 1.81, "Y": 5.44}, "method": "Learned potentials made this structure. NEP89 quenched the two films, and PET-MAD relaxed them, and then, with every mass set to 25 u, melted the middle of the stack at 5000 K, held it at 3200 K for 4.5 ps, cooled it to 1400 K in 9 ps and then to 100 K, and relaxed it. r²SCAN at 500 eV (PAW, Γ point, dipole correction) then relaxed it for up to 12 steps, towards 0.12 eV/Å. Atoms tagged 0 stayed where the potentials put them, and those tagged 2 moved as one body. The undoped stacks' and crystalline oxides' values were calculated beforehand in the DFT code, with the same PAW files. A threshold shift is the vacuum step of a blank, which is the same stack with a layer of HfO₂, less this stack's.", "check_against_measurements": "This method missed its check: for six elements, differences between mean shifts were 0.32 V off, where 0.25 was allowed and predicting no change gives 0.44. That supports a large change's direction, and not its size. The other quantities are unchecked. Measured with Y alone, in other stacks: −0.14 V for 0.1 nm of its oxide, and −0.22 V for 0.7 nm (Zheng et al., IEEE Transactions on Electron Devices, 2022).", "limits": "There is no silicon channel, gate metal or fixed charge, and the layer was put at the interface by hand. The potentials have no explicit long-range electrostatics. PET-MAD's energies favour large dipoles more than r²SCAN's do, so it probably exaggerates differences between layers. The slab's free faces can set its gap. The melt's height is fixed by an assumed volume for each oxide, which the added thickness mostly repeats.", "note": "This is one small glass. Its step scatters from glass to glass by 0.6 to 1.2 V, depending on the layer, so only the mean of many is a prediction. A state's shares are as the DFT code divides it among the atoms, and another division would give other shares.", "zero_of_the_shifts": "The blank only adds HfO₂ to HfO₂, which should shift nothing, yet its vacuum step lies 0.26 ± 0.05 V from that of the stack with no layer, for an unknown cause. So the zero of these shifts is unsure by about that much, and those from the blank were mostly more negative than the measured ones. This layer's mean shift is negative from the blank and positive from the stack with no layer, so the calculation doesn't show which way it moves a threshold.", "threshold_shift_of_all_cells_V": {"mean": -0.205, "standard_error": 0.072, "cells": 128, "mean_from_the_stack_with_no_layer": 0.06}, "r2SCAN": {"vacuum_step_hafnia_less_silica_eV": -0.442, "slab_gap_eV": 4.24, "highest_filled_state_shares": {"Si": 0.0, "O": 0.95, "Hf": 0.04, "Y": 0.0, "Ta": 0.0}, "lowest_empty_state_shares": {"Si": 0.01, "O": 0.36, "Hf": 0.15, "Y": 0.02, "Ta": 0.46}, "threshold_shift_V": -1.086, "largest_force_left_eV_per_angstrom": 0.19, "dopants": {"Ta": {"effective_coordination_number": 4.97, "oxygen_bond_angstrom": 1.932, "share_of_its_oxygens_on_Si": 0.3, "share_of_its_oxygens_on_Hf": 0.6}, "Y": {"effective_coordination_number": 4.82, "oxygen_bond_angstrom": 2.228, "share_of_its_oxygens_on_Si": 0.5, "share_of_its_oxygens_on_Hf": 0.5}}, "Si_O_Si_bridges": 42, "oxygens_on_one_Si": 12, "O_O_bonds": 0}, "structure_from_the_learned_potentials": {"cell_angstrom": [10.5, 10.5, 29.0], "elements": "Si O O O O O O O O O Si O Si O O Si Si Si O O O O Si O O O O O Si O O Si O O O Si Si O O O O O O O O Si O Si O O Si Si Si O Si Si Si Si O O Si O O Si O O O Si O O Si O O O Hf Hf Hf O O Hf Hf O O O O Hf O O O Hf O O Hf O O O Hf O O Hf Hf Hf O Hf O O O O Hf O Hf O O O Hf Hf O O O O Hf O Hf O Hf O O O O Hf O O O O O O O Hf O O O O Hf Hf O O O O Y O Y Ta O O O O O Y O Y O O Y Y Ta O", "tags": "1011111110001011000010010010010011111100010010001011111110001100110001112112111111112222111212121212212112212222211121222121221212221121112112221111111111111111111111", "positions_angstrom": [[7.22, 4.008, 12.666], [1.604, 3.578, 8.553], [9.029, 1.476, 9.751], [2.689, 3.175, 10.847], [7.857, 4.217, 14.104], [8.069, 9.65, 9.74], [10.287, 9.443, 12.39], [5.775, 8.004, 14.515], [5.586, 9.517, 10.515], [5.848, 6.997, 8.916], [1.526, 3.075, 7.02], [8.261, 9.441, 5.289], [9.374, 2.274, 11.118], [1.726, 1.472, 6.955], [9.323, 6.406, 12.192], [2.184, 6.688, 10.831], [8.939, 3.014, 5.935], [4.393, 4.19, 6.962], [9.164, 0.213, 7.412], [5.529, 4.785, 5.904], [4.172, 1.193, 10.373], [5.599, 0.946, 6.118], [9.341, 0.075, 5.795], [1.457, 0.063, 13.942], [7.541, 5.536, 7.474], [2.897, 3.779, 6.357], [3.601, 1.969, 12.918], [0.413, 10.182, 5.533], [8.28, 0.438, 8.733], [2.323, 7.16, 12.361], [4.138, 5.215, 8.195], [7.196, 8.347, 5.921], [1.4, 5.338, 10.589], [7.35, 0.032, 12.254], [3.037, 9.447, 10.005], [0.661, 0.264, 12.564], [2.248, 8.605, 8.883], [7.188, 7.976, 11.695], [1.435, 9.415, 7.773], [3.192, 10.084, 5.884], [8.231, 4.339, 5.232], [0.05, 3.246, 10.686], [5.116, 2.912, 7.658], [6.744, 0.899, 8.448], [8.234, 6.573, 9.757], [7.1, 5.345, 5.914], [7.702, 2.66, 6.959], [7.386, 6.855, 8.417], [3.326, 7.641, 8.113], [7.171, 6.848, 5.234], [1.421, 3.814, 10.128], [4.313, 6.621, 8.885], [3.056, 1.73, 11.419], [6.843, 5.469, 11.933], [4.413, 10.245, 9.726], [7.984, 6.589, 11.383], [7.118, 9.49, 11.074], [1.708, 10.411, 6.516], [7.702, 8.119, 7.451], [9.097, 1.572, 5.144], [4.406, 3.269, 13.489], [6.717, 1.712, 15.188], [4.488, 10.1, 8.114], [6.295, 1.896, 7.256], [1.342, 7.673, 9.84], [1.729, 0.79, 11.456], [5.653, 8.899, 5.939], [4.717, 10.113, 6.504], [10.487, 3.394, 6.446], [3.8, 6.556, 10.449], [4.48, 8.089, 15.532], [9.924, 1.444, 12.479], [4.65, 6.042, 23.856], [1.276, 6.151, 20.247], [1.897, 7.811, 19.212], [6.089, 9.545, 22.33], [0.141, 6.28, 16.797], [7.549, 7.863, 18.493], [0.442, 1.215, 18.17], [7.299, 0.908, 19.733], [9.442, 0.151, 17.214], [3.997, 0.598, 16.52], [6.066, 2.528, 20.214], [6.162, 5.98, 20.284], [2.209, 6.044, 23.805], [0.839, 2.544, 22.324], [9.901, 9.544, 23.856], [4.974, 0.795, 22.038], [1.784, 1.764, 15.766], [5.791, 4.259, 19.255], [6.181, 0.888, 17.896], [10.223, 7.794, 22.042], [4.424, 10.14, 18.431], [4.976, 7.793, 22.043], [2.386, 9.744, 17.928], [10.225, 4.295, 22.04], [0.681, 2.862, 16.965], [2.209, 2.544, 23.798], [3.86, 8.263, 19.348], [8.755, 4.292, 23.433], [6.092, 2.544, 22.334], [9.042, 4.166, 19.878], [9.901, 6.043, 23.856], [9.059, 7.972, 19.791], [10.399, 7.742, 18.343], [4.975, 4.292, 22.042], [2.25, 0.791, 21.842], [7.693, 4.272, 18.454], [0.84, 6.044, 22.33], [2.209, 9.547, 23.803], [3.503, 4.291, 23.43], [7.46, 2.546, 23.812], [7.503, 4.289, 21.849], [5.553, 6.067, 17.69], [5.693, 7.441, 19.088], [1.98, 4.378, 19.586], [7.502, 0.799, 21.849], [1.2, 2.61, 20.272], [7.502, 7.793, 21.848], [4.65, 9.543, 23.854], [3.503, 0.792, 23.428], [0.885, 9.415, 20.205], [6.089, 6.042, 22.332], [3.877, 4.809, 19.31], [3.504, 7.792, 23.431], [7.459, 9.547, 23.803], [5.988, 9.66, 19.984], [2.253, 4.295, 21.844], [3.303, 9.078, 15.074], [8.754, 7.793, 23.432], [9.903, 2.542, 23.853], [10.223, 0.793, 22.038], [0.412, 9.776, 16.26], [2.377, 3.557, 17.703], [4.65, 2.541, 23.856], [3.599, 1.09, 19.399], [2.082, 6.385, 17.714], [1.709, 0.729, 19.646], [7.46, 6.045, 23.805], [9.234, 1.95, 16.313], [8.719, 10.096, 19.018], [2.252, 7.793, 21.848], [0.84, 9.544, 22.328], [8.755, 0.793, 23.433], [5.163, 8.561, 16.979], [8.771, 2.204, 19.908], [3.886, 4.724, 13.089], [8.623, 6.233, 16.4], [3.777, 5.056, 16.839], [8.134, 3.133, 11.649], [4.54, 6.652, 12.963], [2.089, 10.426, 15.802], [5.879, 3.124, 12.821], [8.271, 9.758, 15.751], [0.579, 7.21, 15.231], [5.458, 3.483, 17.366], [10.469, 4.414, 15.931], [8.241, 4.082, 16.177], [3.909, 6.584, 15.245], [0.302, 7.534, 13.208], [4.371, 3.16, 15.124], [0.043, 4.327, 18.556], [8.218, 0.661, 14.044], [7.311, 7.879, 16.241], [5.352, 1.898, 16.371], [9.024, 6.136, 20.273]]}, "structure_after_r2SCAN": {"cell_angstrom": [10.5, 10.5, 29.0], "elements": "Si O O O O O O O O O Si O Si O O Si Si Si O O O O Si O O O O O Si O O Si O O O Si Si O O O O O O O O Si O Si O O Si Si Si O Si Si Si Si O O Si O O Si O O O Si O O Si O O O Hf Hf Hf O O Hf Hf O O O O Hf O O O Hf O O Hf O O O Hf O O Hf Hf Hf O Hf O O O O Hf O Hf O O O Hf Hf O O O O Hf O Hf O Hf O O O O Hf O O O O O O O Hf O O O O Hf Hf O O O O Y O Y Ta O O O O O Y O Y O O Y Y Ta O", "tags": "1011111110001011000010010010010011111100010010001011111110001100110001112112111111112222111212121212212112212222211121222121221212221121112112221111111111111111111111", "positions_angstrom": [[7.144, 4.038, 12.546], [1.604, 3.578, 8.553], [8.997, 1.541, 9.685], [2.736, 3.148, 10.748], [7.583, 4.184, 14.06], [8.072, 9.652, 9.711], [10.431, 9.316, 11.598], [5.696, 8.186, 14.277], [5.595, 9.445, 10.514], [5.848, 6.997, 8.916], [1.526, 3.075, 7.02], [8.261, 9.441, 5.289], [9.375, 2.244, 11.08], [1.726, 1.472, 6.955], [9.395, 6.473, 12.201], [2.132, 6.679, 10.756], [8.939, 3.014, 5.935], [4.393, 4.19, 6.962], [9.164, 0.213, 7.412], [5.529, 4.785, 5.904], [4.214, 1.133, 10.386], [5.599, 0.946, 6.118], [9.341, 0.075, 5.795], [1.005, -0.42, 13.734], [7.541, 5.536, 7.474], [2.897, 3.779, 6.357], [3.555, 2.057, 12.881], [0.413, 10.182, 5.533], [8.28, 0.438, 8.733], [2.271, 7.262, 12.241], [4.138, 5.215, 8.195], [7.196, 8.347, 5.921], [1.391, 5.297, 10.627], [7.382, 0.075, 12.186], [3.046, 9.371, 9.994], [0.581, 0.094, 12.255], [2.27, 8.569, 8.827], [7.256, 7.988, 11.676], [1.435, 9.415, 7.773], [3.192, 10.084, 5.884], [8.231, 4.339, 5.232], [0.057, 3.225, 10.7], [5.116, 2.912, 7.658], [6.744, 0.899, 8.448], [8.297, 6.611, 9.716], [7.1, 5.345, 5.914], [7.702, 2.66, 6.959], [7.386, 6.855, 8.417], [3.38, 7.667, 8.024], [7.171, 6.848, 5.234], [1.424, 3.794, 10.129], [4.314, 6.636, 8.845], [3.084, 1.725, 11.381], [6.953, 5.469, 11.771], [4.422, 10.186, 9.733], [8.083, 6.628, 11.346], [7.144, 9.492, 11.056], [1.708, 10.411, 6.516], [7.702, 8.119, 7.451], [9.097, 1.572, 5.144], [4.327, 3.432, 13.298], [6.198, 1.532, 14.806], [4.488, 10.1, 8.114], [6.295, 1.896, 7.256], [1.339, 7.558, 9.652], [1.787, 0.786, 11.435], [5.653, 8.899, 5.939], [4.717, 10.113, 6.504], [10.487, 3.394, 6.446], [3.757, 6.575, 10.384], [4.398, 8.306, 15.281], [9.908, 1.304, 12.336], [4.495, 6.232, 23.545], [1.138, 6.277, 19.965], [1.783, 7.972, 18.999], [5.934, 9.735, 22.018], [0.139, 6.442, 16.546], [7.455, 8.042, 18.203], [0.408, 1.462, 17.753], [7.124, 1.065, 19.437], [9.276, 0.434, 16.994], [3.661, 0.863, 16.354], [5.921, 2.686, 19.91], [5.962, 6.178, 19.983], [2.053, 6.234, 23.494], [0.684, 2.734, 22.013], [9.746, 9.734, 23.545], [4.819, 0.985, 21.727], [1.49, 1.703, 15.182], [5.757, 4.427, 18.966], [5.975, 1.027, 17.633], [10.068, 7.984, 21.73], [4.242, 10.29, 18.168], [4.82, 7.983, 21.732], [2.254, 9.744, 17.573], [10.069, 4.485, 21.729], [0.634, 3.014, 16.402], [2.053, 2.734, 23.486], [3.743, 8.419, 19.084], [8.6, 4.482, 23.122], [5.937, 2.734, 22.023], [9.088, 4.315, 19.574], [9.746, 6.233, 23.545], [8.944, 8.108, 19.514], [10.333, 7.844, 18.124], [4.819, 4.483, 21.731], [2.095, 0.982, 21.531], [7.656, 4.594, 18.254], [0.685, 6.235, 22.019], [2.054, 9.738, 23.492], [3.347, 4.481, 23.119], [7.304, 2.736, 23.501], [7.347, 4.479, 21.538], [5.496, 6.256, 17.378], [5.59, 7.633, 18.772], [1.881, 4.591, 19.148], [7.347, 0.989, 21.538], [0.938, 2.874, 19.929], [7.346, 7.984, 21.537], [4.494, 9.733, 23.542], [3.347, 0.982, 23.116], [0.753, 9.626, 19.896], [5.934, 6.232, 22.021], [3.804, 4.821, 18.922], [3.348, 7.982, 23.12], [7.304, 9.737, 23.492], [5.831, 9.832, 19.697], [2.097, 4.485, 21.532], [3.262, 9.326, 14.788], [8.599, 7.983, 23.121], [9.748, 2.732, 23.542], [10.068, 0.983, 21.727], [0.161, 9.872, 16.159], [2.275, 3.672, 17.243], [4.495, 2.731, 23.545], [3.359, 1.229, 19.115], [2.029, 6.407, 17.585], [1.483, 0.98, 19.374], [7.304, 6.235, 23.494], [9.044, 2.212, 15.99], [8.595, 10.27, 18.765], [2.097, 7.983, 21.536], [0.684, 9.734, 22.017], [8.6, 0.983, 23.121], [5.058, 8.79, 16.724], [8.595, 2.381, 19.443], [3.829, 4.882, 12.859], [8.631, 6.542, 16.05], [3.76, 5.203, 16.529], [8.162, 3.038, 11.767], [4.463, 6.833, 12.782], [1.86, 10.41, 15.601], [5.756, 3.225, 12.547], [8.136, 10.065, 15.519], [0.819, 7.441, 15.129], [5.555, 3.653, 17.051], [10.422, 4.64, 15.523], [8.167, 4.401, 16.076], [3.819, 6.804, 15.025], [0.327, 7.798, 13.123], [4.242, 3.431, 14.934], [-0.076, 4.529, 18.092], [8.06, 1.071, 13.918], [7.252, 8.15, 15.953], [5.11, 2.037, 16.134], [8.908, 6.274, 20.012]]}, "run_times": ["melt and quench of 2 cells with the learned potential PET-MAD, 64 runs (166 atoms): 3,038 to 5,411 s each on 4 vCPUs (AMD EPYC).", "r²SCAN relaxation, 128 runs (166 atoms): 117 to 782 s each on 16 vCPUs (AMD EPYC, Intel Xeon).", "HSE06 single point, 4 runs (166 atoms): 373 to 841 s each on 16 vCPUs (AMD EPYC, Intel Xeon)."]}